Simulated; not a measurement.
{"formula": "Ba4Gd2Cd3S10", "space_group": "Cmc2_1", "property": "phonon spectrum", "method": {"name": "harmonic phonons by finite displacements in r²SCAN+rVV10", "program": "The DFT code for the forces and phonopy 4.13 for the interpolation, with our own scripts for the force constants and sums", "known_error": "In our tests of r²SCAN on magnetic insulators, mostly with a U, the highest optical frequency at Γ, without any longitudinal shift, was typically 1% from the measured one and at worst 35% (17 crystals), and the entropy, which lacks the spins' part, up to 22% too low (4)."}, "notes": ["The force constants are from frozen waves at 8 distinct wavevectors, on a superlattice that is at least 8 Å across.", "Its magnetic state has less symmetry than its space group, as has any distortion that comes with it, which can split modes, and where it makes two kinds of one named point, the softer is listed.", "The LO–TO splitting is from Born charges and ε∞ found by perturbation theory with PBEsol, on the crystal as relaxed in PBEsol, so the longitudinal modes and the highest frequency are less sure than the rest.", "The optical frequencies at Γ are without the shift of the longitudinal modes.", "On a superlattice under 10 Å across the displacements may be off by 5% or more, since it has few of the long waves on which they rest.", "The sums over the modes are given whether or not the crystal survives to each temperature, and leave out anharmonicity, thermal expansion and the spins' part.", "An instability between the calculated wavevectors could be missed, as could a weak one to a uniform strain.", "The Debye temperature is that of a Debye spectrum with the same mean frequency, and can lie far from the usual one, which rests on the sound waves.", "The dispersion's lines are in the reciprocal axes of the conventional cell, and run from Γ up to the wave that doubles the primitive cell. A point with * is interpolated, which is least sure for the lowest branches, and can make a real mode imaginary. At ζ = 0 the longitudinal modes have their shift for that direction. On a superlattice under 10 Å across, a low mode with * can be off by half or more, as one was in our test of HfVGe. The moments make some equivalent directions unlike. Each line is only one of those, and its indices don't say which. Only the lowest and the highest modes are listed, and … stands for the rest.", "Wavevectors q are in the reciprocal axes of the conventional cell. After ≡ comes the shortest equivalent one.", "The remaining notes are on the crystal's structure and ground state.", "The gap in r²SCAN+rVV10 is typically 20 to 30% too narrow, by our tests.", "r²SCAN+rVV10 can choose the wrong magnetic order, or give one to a crystal that really has none."], "caution": "The crystal's structure or ground state is in some doubt; see the notes after the results.", "values": {"has_imaginary_modes": false, "highest_frequency_cm-1": 340, "optical_frequencies_at_gamma_cm-1": [24, 26, 27, 33, 41, 45, 46, 47, 50, 51, 53, 55, 58, 60, 60, 60, 61, 61, 63, 63, 65, 66, 66, 68, 68, 69, 70, 71, 71, 73, 74, 79, 79, 80, 81, 82, 82, 87, 92, 94, 95, 99, 106, 108, 110, 111, 116, 122, 123, 134, 135, 154, 154, 162, 162, 167, 167, 170, 170, 172, 172, 179, 181, 184, 184, 187, 188, 188, 188, 190, 191, 191, 191, 195, 200, 200, 202, 207, 211, 215, 217, 217, 223, 227, 229, 235, 237, 239, 242, 242, 242, 243, 251, 252, 259, 259, 262, 265, 265, 266, 268, 269, 273, 293, 300, 306, 310, 317, 320, 322, 322], "highest_longitudinal_frequency_at_gamma_cm-1": 329, "frequencies_at_zone_boundary_cm-1": {"q = (0, 0, 1/2)": [13, 13, 15, 15, 24, 24, 37, 37, 41, 41, 49, 49, 54, 54, 59, 59, 59, 59, 62, 62, 62, 62, 65, 65, 66, 66, 68, 68, 68, 68, 71, 71, 74, 74, 79, 79, 79, 79, 82, 82, 91, 91, 96, 96, 105, 105, 107, 107, 115, 115, 122, 122, 136, 136, 154, 154, 162, 162, 167, 167, 170, 170, 172, 172, 180, 180, 184, 184, 188, 188, 188, 188, 191, 191, 191, 191, 200, 200, 202, 202, 211, 211, 217, 217, 225, 225, 231, 231, 236, 236, 242, 242, 243, 243, 251, 251, 259, 259, 262, 262, 265, 265, 269, 269, 273, 273, 300, 300, 310, 310, 320, 320, 322, 322], "q = (1, 0, 0) ≡ (0, 1, 0)": [26, 31, 32, 36, 39, 39, 39, 42, 42, 44, 44, 50, 51, 54, 56, 57, 58, 58, 62, 62, 63, 64, 64, 66, 67, 68, 69, 73, 73, 73, 73, 76, 78, 79, 80, 80, 80, 81, 82, 83, 88, 88, 88, 91, 99, 100, 105, 108, 115, 115, 120, 121, 125, 126, 156, 156, 162, 162, 168, 169, 172, 172, 175, 176, 180, 181, 184, 187, 188, 188, 190, 191, 191, 194, 198, 199, 200, 200, 207, 211, 212, 215, 217, 217, 219, 221, 226, 232, 237, 238, 240, 242, 242, 243, 250, 253, 258, 259, 259, 259, 267, 268, 271, 273, 285, 285, 292, 293, 309, 310, 319, 320, 323, 323], "q = (1, 0, 1/2) ≡ (0, 1, 1/2)": [29, 29, 35, 35, 38, 38, 40, 40, 42, 42, 50, 50, 54, 54, 56, 56, 56, 56, 61, 61, 63, 63, 67, 67, 68, 68, 70, 70, 73, 73, 75, 75, 77, 77, 80, 80, 81, 81, 82, 82, 87, 87, 93, 93, 99, 99, 104, 104, 116, 116, 120, 120, 125, 125, 156, 156, 162, 162, 169, 169, 172, 172, 175, 175, 181, 181, 186, 186, 188, 188, 191, 191, 192, 192, 199, 199, 200, 200, 210, 210, 212, 212, 217, 217, 220, 220, 230, 230, 237, 237, 241, 241, 242, 242, 252, 252, 258, 258, 259, 259, 268, 268, 272, 272, 285, 285, 292, 292, 310, 310, 320, 320, 323, 323], "q = (1/2, 1/2, 0)": [49, 49, 53, 54, 54, 55, 58, 58, 60, 61, 62, 64, 65, 67, 71, 72, 73, 74, 75, 75, 77, 77, 79, 80, 80, 81, 81, 81, 83, 84, 87, 87, 90, 92, 94, 94, 97, 98, 99, 102, 103, 104, 106, 110, 111, 113, 120, 123, 125, 126, 132, 133, 139, 141, 174, 174, 176, 177, 179, 179, 179, 181, 183, 183, 183, 184, 186, 188, 190, 191, 192, 194, 196, 199, 204, 206, 207, 208, 209, 210, 213, 214, 215, 219, 220, 222, 223, 226, 229, 232, 233, 236, 237, 237, 243, 243, 246, 246, 260, 260, 264, 265, 284, 285, 287, 287, 295, 295, 299, 299, 307, 307, 340, 340], "q = (1/2, 1/2, 1/2)": [49, 49, 53, 53, 55, 55, 58, 58, 60, 60, 62, 62, 66, 66, 71, 71, 73, 73, 75, 75, 77, 77, 79, 79, 80, 80, 81, 81, 84, 84, 87, 87, 91, 91, 94, 94, 97, 97, 101, 101, 103, 103, 108, 108, 112, 112, 122, 122, 126, 126, 132, 132, 140, 140, 174, 174, 176, 176, 179, 179, 180, 180, 183, 183, 184, 184, 187, 187, 190, 190, 193, 193, 197, 197, 206, 206, 207, 207, 209, 209, 214, 214, 218, 218, 220, 220, 224, 224, 232, 232, 234, 234, 237, 237, 243, 243, 246, 246, 260, 260, 264, 264, 285, 285, 287, 287, 295, 295, 299, 299, 307, 307, 340, 340]}, "dispersion_cm-1": {"(ζ, 0, 0)": {"ζ = 0": [0, 0, 0, 24, 26, 27, 33, 41, 45, 46, 47, 50, 51, 53, 55, 58, 60, "…", 310, 317, 320, 322, 329], "ζ = 1/2*": [50, 50, 52, 52, 55, 55, 55, 56, 61, 62, 63, 63, 68, 68, 70, 71, "…", 295, 299, 299, 307, 307, 340, 340], "ζ = 1": [26, 31, 32, 36, 39, 39, 39, 42, 42, 44, 45, 51, 51, 54, 56, "…", 309, 310, 319, 321, 323, 323]}, "(0, ζ, 0)": {"ζ = 0": [0, 0, 0, 24, 26, 27, 33, 41, 45, 46, 47, 50, 51, 53, 55, 58, 60, "…", 306, 311, 317, 321, 322, 322], "ζ = 1/2*": [17, 21, 26, 28, 32, 33, 37, 37, 45, 47, 47, 51, 54, 56, 57, "…", 308, 310, 318, 321, 322, 322], "ζ = 1": [26, 31, 32, 36, 39, 39, 39, 42, 42, 44, 45, 51, 51, 54, 56, "…", 309, 310, 319, 321, 323, 323]}, "(0, 0, ζ)": {"ζ = 0": [0, 0, 0, 24, 26, 27, 33, 41, 45, 46, 47, 50, 52, 53, 55, 58, 60, "…", 309, 310, 319, 320, 322, 322], "ζ = 1/4*": [6, 8, 12, 19, 22, 32, 35, 36, 42, 44, 47, 51, 52, 55, 58, "…", 310, 311, 319, 320, 322, 322], "ζ = 1/2": [13, 13, 15, 15, 24, 24, 37, 37, 41, 41, 49, 49, 54, 54, 59, 59, 59, 59, 62, 62, 62, 62, 65, 65, 66, 66, 68, 68, 68, 68, "…", 273, 273, 300, 300, 311, 311, 320, 320, 322, 322]}}, "density_of_states": {"bin_width_cm-1": 20, "percent_of_modes": [0, 2, 9, 15, 11, 8, 3, 1, 7, 10, 8, 7, 6, 4, 5, 3, 2]}, "mean_frequency_cm-1": 158, "mean_frequency_by_element_cm-1": {"Ba": 89, "Gd": 104, "Cd": 98, "S": 214}, "debye_temperature_of_the_mean_frequency_K": 303, "widest_gap_cm-1": 13, "branch_groups": [{"branches": 54, "range_cm-1": [0, 141], "kinetic_energy_percent": {"Ba": 42, "Cd": 29, "Gd": 19, "S": 11}}, {"branches": 60, "range_cm-1": [154, 340], "kinetic_energy_percent": {"S": 91}}], "zero_point_energy_meV_per_atom": 29.4, "vibrational_free_energy_meV_per_atom": {"50 K": 28, "100 K": 23, "200 K": 2, "298 K": -31, "600 K": -175, "1000 K": -425}, "vibrational_entropy_J_per_K_mol_atoms": {"50 K": 5.3, "100 K": 14.0, "200 K": 27.5, "298 K": 36.6, "600 K": 53.5, "1000 K": 66.1}, "isochoric_heat_capacity_J_per_K_mol_atoms": {"50 K": 8.8, "100 K": 16.4, "200 K": 22.0, "298 K": 23.5, "600 K": 24.6, "1000 K": 24.8}, "isochoric_specific_heat_at_298_K_J_per_g_K": 0.293, "mean_on_site_force_constant_N_per_m": {"Ba": 75, "Gd": 124, "Cd": 94, "S": 94}, "rms_displacement_along_one_axis_at_298_K_Å": {"Ba": 0.104, "Gd": 0.093, "Cd": 0.124, "S": 0.103}, "rms_displacement_along_one_axis_at_0_K_Å": {"Ba": 0.04, "Gd": 0.036, "Cd": 0.046, "S": 0.054}, "rms_displacement_by_axis_at_298_K_Å": {"Ba": {"a": 0.091, "b": 0.108, "c": 0.11}, "Gd": {"a": 0.085, "b": 0.1, "c": 0.095}, "Cd": {"a": 0.108, "b": 0.144, "c": 0.118}, "S": {"a": 0.097, "b": 0.106, "c": 0.106}}}, "structure": {"cell": {"a": 4.17, "b": 17.93, "c": 26.639}, "sites": [["Ba", "4a", 0, 0.0757, 0], ["Ba", "4a", 0, 0.0971, 0.1822], ["Ba", "4a", 0, 0.3369, 0.9538], ["Ba", "4a", 0, 0.3397, 0.2349], ["Gd", "4a", 0, 0.004, 0.3432], ["Gd", "4a", 0, 0.4196, 0.0974], ["Cd", "4a", 0, 0.2813, 0.5748], ["Cd", "4a", 0, 0.3369, 0.8052], ["Cd", "4a", 0, 0.3435, 0.3874], ["S", "4a", 0, 0.076, 0.6653], ["S", "4a", 0, 0.0917, 0.5272], ["S", "4a", 0, 0.1523, 0.8332], ["S", "4a", 0, 0.1578, 0.3617], ["S", "4a", 0, 0.2662, 0.1116], ["S", "4a", 0, 0.2865, 0.7207], ["S", "4a", 0, 0.2926, 0.4752], ["S", "4a", 0, 0.4265, 0.5902], ["S", "4a", 0, 0.4819, 0.7758], ["S", "4a", 0, 0.4888, 0.4145]], "relaxed_in": "r²SCAN+rVV10", "starting_structure": "a calculated one from the Materials Project"}, "ground_state": {"method": "r²SCAN+rVV10", "program": "dft", "energy_above_hull_meV_per_atom": 7, "magnetic_order": "antiferromagnetic", "kind_of_order_is_decided_in_this_method": false}, "notes_on_the_results": {"notes": ["The zone's boundary is listed only where a wave doubles the cell. The softest mode there has 36% of its kinetic energy on Ba, 23% on Cd, 21% on Gd and 20% on S, and moves the atoms mostly along b.", "The forces are those of its calculated antiferromagnetic order at 0 K.", "The remaining notes are on the crystal's structure and ground state.", "The magnetic order is undecided, since the lowest states are too close to rank with confidence."]}, "run_times": {"this_property": ["r²SCAN+rVV10 single point, 175 runs (76 atoms, 32 k-points, spin-polarised): 1.8 to 17 min each on 16 vCPUs, summing to 16 h.", "r²SCAN+rVV10 single point, 344 runs (152 atoms, 16 k-points, spin-polarised): 2.6 to 13 min each on 32 vCPUs, summing to 39 h.", "PBEsol single point, 2 runs (76 atoms, spin-polarised): 25 s (9 k-points) and 2.8 min (24 k-points) on 16 vCPUs.", "PBEsol relaxation (76 atoms, 9 k-points, spin-polarised, 7 steps): 52 s on 16 vCPUs (AMD EPYC).", "PBEsol single point with band energies, 3 runs (76 atoms, 24 k-points, spin-polarised): from 3.2 min (bands at 37 k-points) to 9.6 min (bands at 46 k-points) on 16 vCPUs, summing to 17 min.", "PBEsol DFPT permittivity and Born charges with their ground state (76 atoms, 10 k-points, further k-points of its own for the field's response, spin-polarised): 5.5 min on 16 vCPUs (AMD EPYC).", "phonopy, phonon spectrum and thermal properties from given force constants (38 atoms): 26 s on 4 vCPUs (Intel Xeon).", "phonopy, phonon density of states from given force constants (38 atoms): 4 s on 4 vCPUs (Intel Xeon).", "phonopy, phonon dispersion from given force constants (38 atoms): 3 s on 4 vCPUs (Intel Xeon).", "Together these used 1503 vCPU-hours."]}}